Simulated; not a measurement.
{"formula": "Sn2SeS3", "space_group": "Cm", "property": "Mössbauer parameters", "of": {"nucleus": "119Sn"}, "method": {"name": "r²SCAN+rVV10", "program": "dft", "known_error": "In our tests its isomer shifts missed 27 measured ones by 0.12 mm/s on average, and its splittings were typically a quarter off, and too large for tin(II)."}, "notes": ["The parameters are for atoms at rest. Velocities are for the γ ray of 23.87 keV. The splitting has the sign of eQVzz, for the excited level's tabulated quadrupole moment Q of −132 mb (Stone, IAEA, INDC(NDS)-0833, 2021). A site's number counts its element's sites in the structure's order.", "The isomer shift is against CaSnO₃ or SnO₂, from the density at the nucleus by a straight line that is fitted to the measured shifts of 27 sites. How well it ranks similar crystals hasn't been tested.", "Spin–orbit coupling is left out, which can move the gradients at and beside Sn. In our tests it moved some heavy elements' by next to nothing, and Bi's in Bi₂Se₃ by over half.", "The remaining notes are on the crystal's structure and ground state.", "The gap in r²SCAN+rVV10 is typically 20 to 30% too narrow, by our tests."], "caution": "The crystal's structure or ground state is in some doubt; see the notes after the results.", "values": {"sites": {"Sn1": {"isomer_shift_mm_per_s": 1.14, "quadrupole_splitting_mm_per_s": -0.13, "Vzz_1e21_V_per_m2": 1.38, "asymmetry": 0.76, "Vzz_axis": "at 47° to its shortest bond (to S)"}, "Sn2": {"isomer_shift_mm_per_s": 1.17, "quadrupole_splitting_mm_per_s": -0.08, "Vzz_1e21_V_per_m2": 0.93, "asymmetry": 0.05, "Vzz_axis": "along a"}}, "mean_isomer_shift_mm_per_s": 1.16}, "structure": {"cell": {"a": 13.688, "b": 3.704, "c": 6.407, "beta": 117.83}, "sites": [["Sn", "2a", 0, 0, 0], ["Sn", "2a", 0.5004, 0, 0.4974], ["Se", "2a", 0.1332, 0, 0.7982], ["S", "2a", 0.3799, 0, 0.711], ["S", "2a", 0.6196, 0, 0.2848], ["S", "2a", 0.8798, 0, 0.2128]], "relaxed_in": "r²SCAN+rVV10", "starting_structure": "a calculated one from the Open Quantum Materials Database"}, "ground_state": {"method": "r²SCAN+rVV10", "program": "dft", "energy_above_hull_meV_per_atom": 7, "magnetic_order": "none"}, "notes_on_the_results": {"notes": ["By Löwdin's projections, Sn1's valence shell holds 1.19 s and 2.01 p electrons, of which the p orbital along the axis of Vzz holds 0.66 electrons, and the two across it 0.68 each on average; Sn2's valence shell holds 1.19 s and 2.03 p electrons, of which the p orbital along the axis of Vzz holds 0.66 electrons, and the two across it 0.68 each on average. These counts move charge from anions to cations, so they compare only between sites with like neighbours, and to about 0.03 electron. In our tests an imbalance of under 0.2 electron followed the gradient poorly. In a few test crystals an s electron was worth about +3.6 mm/s of shift, and a p electron −0.4.", "The remaining notes are on the crystal's structure and ground state.", "The crystal's relaxation moved far from the starting structure."]}, "run_times": {"this_property": ["r²SCAN+rVV10 single point with electric field gradients (6 atoms, 240 k-points): 18 s on 4 vCPUs (AMD EPYC).", "r²SCAN+rVV10 single point (6 atoms, 240 k-points): 21 s on 4 vCPUs (AMD EPYC).", "Together these used 2.6 vCPU-minutes."]}}